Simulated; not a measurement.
{"formula": "MnPd6Sn", "space_group": "P4/mmm", "property": "plasma frequency and Fermi velocity", "method": {"name": "r²SCAN", "program": "The DFT code and BoltzTraP2 26.3.1", "known_error": "In our tests on 28 metals, its plasma frequencies missed the measured ones by 13% in the median and were mostly too high, most of all in the magnets Fe and FeSn, at 1.7 and 2.6 times the measured."}, "notes": ["BoltzTraP2 interpolated the bands from 1014 irreducible k-points. The sums over the Fermi surface are at 300 K, without spin–orbit coupling. The plasma frequency is Drude's, unscreened. All electrons are taken to have one mean free path λ, which isn't calculated. Correlations that make electrons heavier are left out.", "These are the figures of the magnetic order that is given, and can change much with that order.", "The remaining notes are on the crystal's structure and ground state.", "r²SCAN can give a metal moments that are too large, or that the real one lacks, and can choose the wrong order."], "structure": {"cell": {"a": 3.976, "c": 7.812}, "sites": [["Mn", "1a", 0, 0, 0], ["Pd", "1c", 0.5, 0.5, 0], ["Pd", "1d", 0.5, 0.5, 0.5], ["Pd", "4i", 0, 0.5, 0.2451], ["Sn", "1b", 0, 0, 0.5]], "relaxed_in": "r²SCAN", "starting_structure": "a calculated one from the Alexandria database"}, "values": {"plasma_frequency_eV": 4.46, "rms_fermi_velocity_1e5_m_per_s": 4.28, "resistivity_times_mean_free_path_1e-16_ohm_m2": 12.7, "spin_polarisation_of_current_percent": 20}, "ground_state": {"method": "r²SCAN", "program": "dft", "energy_above_hull_meV_per_atom": 13, "magnetic_order": "ferromagnetic"}, "notes_on_the_results": {"notes": ["The resistivity times λ is 13.0 × 10⁻¹⁶ Ω m² in the ab plane and 12.2 along c, with a harmonic mean of 12.7.", "The mean plasma frequency is 3.46 eV for the majority spin and 2.81 eV for the minority spin, which add in squares. In these sums the two spins have 0.30 and 0.34 states per eV and atom, with root-mean-square velocities of 4.83 and 3.72 × 10⁵ m/s. With one relaxation time, the current's spin polarisation is 20%, in favour of the majority spin."]}, "run_times": {"this_property": ["r²SCAN single point with band energies, 8 runs (8 atoms, 784 k-points, spin-polarised): from 13 s (bands at 72 k-points) to 32 s (bands at 320 k-points) on 16 vCPUs (AMD EPYC), summing to 3.1 min.", "BoltzTraP2, band interpolation and Boltzmann transport, 4 runs (8 atoms, 15 bands): from 17 s (400 irreducible k-points) to 25 s (1,014 irreducible k-points) on 4 vCPUs (AMD EPYC), summing to 78 s.", "Together these used 55 vCPU-minutes."]}}